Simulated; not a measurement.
{"subject": "Diffusion of one Pt adatom on bare Ge(100), with buckled dimers (p(2×2))", "series": ["Adatoms on bare Ge(100), with buckled dimers (p(2×2)), in which the adatom changes", "Pt adatoms on bare faces of compounds and semiconductors, in which the substrate changes"], "substrate": "The cell has Ge₅₆H₁₆ and one adatom, in 11.31 × 11.31 Å at 90°, and is 25.2 Å high. The slab was cut from the bulk crystal, with 7 atomic layers and an H-capped back. The lowest 2 layers and their H are held. Its lattice constants are r²SCAN+rVV10's. The p(2×2) buckling stands in for the real face's closely related c(4×2). The clean slab was relaxed in each semilocal method, also from one random shake, after which it distorted by up to 0.13 Å in PBEsol (which lowers the cell by 0.02 eV). Each method keeps its own lowest structure, and the others' began from r²SCAN+rVV10's.", "method": {"r²SCAN+rVV10": "Plane-wave PAW in the DFT code, with a cutoff of 570 eV (the middle of a smooth one), 2 × 2 k-points shifted off Γ, Gaussian smearing of 0.01 eV extrapolated to zero, and a dipole correction. Spin is collinear, with a free moment. Each site and saddle is converged to 0.03 eV/Å on DFT's own forces, and each saddle's DFT curvature along its path is negative or nearly zero, unless a doubt says otherwise. Forces had an SCF tolerance of 1e-6 eV an atom, which is looser than the default. Each energy had the default, and the program's search for lower electronic states.", "rev-vdW-DF2": "Converged in the same way in the same cell, with a cutoff of 510 eV. Its points began at r²SCAN+rVV10's, and it had no search of its own for other sites or paths.", "PBEsol": "Converged in the same way in the same cell, with a cutoff of 510 eV. Its points began at r²SCAN+rVV10's, and it had no search of its own for other sites or paths.", "HSE06+D3(BJ)": "Single points on r²SCAN+rVV10's structures, at 510 eV, with the search for lower electronic states. D3 has its published weights, under which its coefficients can jump along a path, so the barriers are HSE06's without it. Only each route's highest saddle was repeated.", "search": "The learned potential PET-MAD-S v1.6.0, corrected to this case's 166 r²SCAN+rVV10 points, proposed the structures. From 19 unlike places it found 11 sites and traced 32 paths between sites. Exchange with the surface's atoms isn't covered. Every energy here is DFT's, but which sites a saddle joins, and the stability of each point in other directions, rest on that corrected potential. One more round let routes stop at minima beneath the surface that lie above the lowest site, and gave no clearly lower route on the corrected potential.", "left_out": "The energies have no zero-point or thermal part, and no spin–orbit coupling. The cell is neutral, and the surface has no defects but those named."}, "known_errors": ["Against 87 measured barriers on flat faces, mostly of metals, r²SCAN+rVV10's median error is 26% (0.08 eV), more often too high than too low, which misses our mark of 20%. Between cases that share an adatom or a substrate and differ by over 0.1 eV, it has the right order in 169 of 186 pairs, with a mean error of 47% of the mean difference. The measurements have errors too, and those of different laboratories sometimes differ severalfold. Only 9 of them aren't on metals (Ge(001), Si(001), TiO2(110), graphene), and there the median error is 31% (0.09 eV), or 26% in PBEsol.", "Against 26 measured adsorption energies of metal atoms, nearly all on metals, r²SCAN+rVV10's median error is 26% (0.53 eV; always guessing the measured median gives 15%), and it binds too strongly in 21. That misses our mark of 10%.", "A harder search from other starts, begun on another potential, was made for 19 random cases of this sort (4 slower ones, on the less symmetric faces above all, had not ended, and may do worse). It changed 1 of 18 barriers by over 0.03 eV (+0.12 eV), and 3 more had a value in only one of the searches. Rearranged structures are only met by chance, and it met one over 0.1 eV below the usual search's lowest in 4 of those cases. In one its lowest site was 0.1 eV (3%) lower.", "Thicker or wider slabs of this sort weren't tried with an adatom."], "meanings": "An adsorption energy is from the clean slab and the free atom, and is negative where the atom binds. A barrier for hopping is the highest saddle on the lowest route that was found from the adatom's lowest site to a copy of it, less that site's energy. A structure counts as rearranged, and not as a site, if an atom of the slab has left its place, or if the adatom lies over 2 Å below where it would touch the slab from above (by covalent radii).", "doubts": ["Some of these results are doubtful; see the notes after them."], "energies_eV": {"barrier for hopping, in the easiest direction": {"r²SCAN+rVV10": 0.476, "rev-vdW-DF2": 0.422, "PBEsol": 0.314, "HSE06": 0.49}, "barrier for hopping, in any other direction": {"r²SCAN+rVV10": 0.665, "rev-vdW-DF2": 0.575, "PBEsol": 0.658, "HSE06": 0.677}, "adsorption energy": {"r²SCAN+rVV10": -5.14, "rev-vdW-DF2": -5.072, "PBEsol": -5.475, "HSE06+D3(BJ)": -4.709}, "adsorption energy in the rearranged structure": {"r²SCAN+rVV10": -5.711}}, "agreement_between_methods": ["The barrier for hopping spans 0.176 eV among these 4 methods, or 41% of their mean size.", "The adsorption energy spans 0.766 eV among these 4 methods, or 15% of their mean size.", "They agree on the sign of each energy that more than one of them gives."], "routes_in_r²SCAN+rVV10": {"barrier for hopping, in the easiest direction": "The route runs along the dimer rows. On the corrected potential the route has 12 moves, of 1.2, 0.1, 0.8, 1.4, 1.4, 0.8, 0.1, 1.6, 1.4, 1.4, 1.6 and 1.2 Å, and advances by (-5.7, -5.6) Å. A move of under 0.3 Å is the surface's own rearrangement, such as a dimer's flip.", "barrier for hopping, in any other direction": "The route runs across the dimer rows. On the corrected potential the route has 8 moves, of 0.2, 2.5, 2.6, 1.3, 0.2, 1.3, 0.2 and 1.2 Å, and advances by (-5.7, 5.7) Å. A move of under 0.3 Å is the surface's own rearrangement, such as a dimer's flip."}, "sites_and_saddles_in_r²SCAN+rVV10": {"lowest site": {"nearest_neighbours_A": "1 Ge at 2.30, 1 Ge at 2.35, 1 Ge at 2.49", "height_over_the_clean_slab's_outermost_atom_A": 0.43, "most_displaced_atom_of_the_slab": "Ge, by 0.68 Å", "adatom's_Bader_charge_e": -0.64, "adatom's_Hirshfeld_moment_muB": 0.0, "highest_filled_and_lowest_empty_level_at_the_sampled_k_points_from_the_vacuum_eV": {"r²SCAN+rVV10": [-5.0, -4.33], "HSE06+D3(BJ)": [-5.05, -4.1]}, "atoms_around_the_adatom_A": "Pt 0.00 0.00 0.00; Ge 0.76 2.07 -0.62; Ge -0.34 -0.58 -2.25; Ge -2.05 -1.33 -0.48; Ge -3.59 0.47 -1.26; Ge -1.05 3.82 -0.32; Ge -1.37 1.18 -3.59; Ge 1.45 -1.76 -3.43; Ge -2.59 2.60 -1.94"}, "saddle of the hop in the easiest direction": {"energy_over_the_lowest_site_eV": 0.476, "nearest_neighbours_A": "1 Ge at 2.36, 1 Ge at 2.41, 1 Ge at 2.50", "height_over_the_clean_slab's_outermost_atom_A": 0.44, "most_displaced_atom_of_the_slab": "Ge, by 0.44 Å", "adatom's_Bader_charge_e": -0.63, "adatom's_Hirshfeld_moment_muB": 0.0, "highest_filled_and_lowest_empty_level_at_the_sampled_k_points_from_the_vacuum_eV": {"r²SCAN+rVV10": [-5.01, -4.44], "HSE06+D3(BJ)": [-5.08, -4.25]}, "adatom's_rough_share_of_the_motion_along_the_path": 0.69, "atoms_around_the_adatom_A": "Pt 0.00 0.00 0.00; Ge -1.66 -1.66 -0.14; Ge 0.61 -0.47 -2.28; Ge 1.46 1.56 -1.30; Ge -0.47 2.93 -0.36; Ge -3.17 0.01 -1.26; Ge -2.21 2.11 -2.03; Ge -0.99 0.70 -3.67"}, "saddle of the hop in another direction": {"energy_over_the_lowest_site_eV": 0.665, "nearest_neighbours_A": "1 Ge at 2.30, 1 Ge at 2.32", "height_over_the_clean_slab's_outermost_atom_A": -0.01, "most_displaced_atom_of_the_slab": "Ge, by 0.60 Å", "adatom's_Bader_charge_e": -0.64, "adatom's_Hirshfeld_moment_muB": 0.0, "highest_filled_and_lowest_empty_level_at_the_sampled_k_points_from_the_vacuum_eV": {"r²SCAN+rVV10": [-5.0, -4.51], "HSE06+D3(BJ)": [-5.09, -4.28]}, "adatom's_rough_share_of_the_motion_along_the_path": 0.92, "atoms_around_the_adatom_A": "Pt 0.00 0.00 0.00; Ge -0.13 -1.42 -1.81; Ge 2.27 -0.16 0.42; Ge -1.51 0.17 -3.05; Ge 2.78 1.40 -1.55; Ge -3.00 1.50 -1.58; Ge -0.87 -3.52 -0.83; Ge 3.50 -2.02 -0.80"}, "other site 1": {"energy_over_the_lowest_site_eV": 0.027, "nearest_neighbours_A": "1 Ge at 2.28, 1 Ge at 2.32, 1 Ge at 2.42", "height_over_the_clean_slab's_outermost_atom_A": 0.1, "most_displaced_atom_of_the_slab": "Ge, by 1.27 Å, with its neighbours 1 Pt at 2.28, 1 Ge at 2.50 Å", "adatom's_Bader_charge_e": -0.74, "adatom's_Hirshfeld_moment_muB": 0.0, "highest_filled_and_lowest_empty_level_at_the_sampled_k_points_from_the_vacuum_eV": {"r²SCAN+rVV10": [-4.95, -4.49]}, "atoms_around_the_adatom_A": "Pt 0.00 0.00 0.00; Ge -0.13 2.26 0.29; Ge 2.07 -0.89 -0.55; Ge -1.69 0.07 -1.73; Ge -2.48 -2.08 -0.95; Ge 0.94 -2.78 -1.72; Ge -0.34 -1.35 -3.29; Ge 1.11 2.97 -1.77; Ge -0.76 -3.72 -0.10"}, "rearranged structure": {"energy_over_the_lowest_site_eV": -0.571, "nearest_neighbours_A": "1 Ge at 2.36, 1 Ge at 2.40, 1 Ge at 2.42, 1 Ge at 2.48", "height_over_the_clean_slab's_outermost_atom_A": -0.24, "most_displaced_atom_of_the_slab": "Ge, by 3.05 Å, with its neighbours 1 Pt at 2.42, 1 Ge at 2.47 Å", "adatom's_Bader_charge_e": -0.8, "adatom's_Hirshfeld_moment_muB": 0.0, "highest_filled_and_lowest_empty_level_at_the_sampled_k_points_from_the_vacuum_eV": {"r²SCAN+rVV10": [-4.59, -4.2]}, "atoms_around_the_adatom_A": "Pt 0.00 0.00 0.00; Ge -1.84 1.49 -0.10; Ge 1.62 0.86 -1.55; Ge 1.90 0.84 1.24; Ge -1.12 -1.83 -1.24; Ge 0.20 2.23 -3.00; Ge 2.60 2.76 -0.15; Ge -2.49 -0.66 -2.91; Ge -1.20 3.54 -1.36; Ge -2.88 -2.91 0.26; Ge -3.87 0.80 -1.40"}}, "clean_surface": {"band_edges_on_a_Γ_centred_2x2_mesh_from_the_vacuum_eV": {"r²SCAN+rVV10": [-4.95, -4.65], "HSE06+D3(BJ)": [-5.05, -4.41]}, "the_same_at_the_k_points_of_the_adatom's_runs,_which_can_miss_the_edges": {"r²SCAN+rVV10": [-5.0, -4.58], "HSE06+D3(BJ)": [-5.1, -4.34]}}, "free_atom": {"moment_muB": {"r²SCAN+rVV10": 2.0, "rev-vdW-DF2": 2.0, "PBEsol": 2.0, "HSE06+D3(BJ)": 2.0}, "has_fractional_occupations_in": ["rev-vdW-DF2", "PBEsol"]}, "notes_on_the_results": {"doubts": ["r²SCAN+rVV10 converged on a lower minimum than the one given, which the search's last paths don't include, so it may have missed a lower site.", "On the corrected potential, an endless route that avoids the lowest site has its top above that site by only 0.36 eV in r²SCAN+rVV10. So diffusion over long distances may need less than the barrier here, which includes leaving that site.", "The search met a structure in which the atom has gone beneath the surface, or displaced or reacted with its atoms, and which is 0.57 eV lower in r²SCAN+rVV10. So any barriers are those of a metastable adatom, and the barrier to that structure, which wasn't calculated, may be lower.", "In r²SCAN+rVV10 a path between sites that is lower than the hop leads down into a rearranged structure, on the corrected potential. It wasn't counted as a hop, so the atom may well sink or react before it hops, and no rates are given."]}, "run_times": ["r²SCAN+rVV10 relaxation of a clean slab (72 atoms): 146 s on 16 vCPUs (AMD EPYC).", "search for sites and paths on the learned potential PET-MAD-S v1.6.0 (73 atoms): 691 s on 8 vCPUs (Intel Xeon).", "r²SCAN+rVV10 single points that steer the search in the DFT code, 39 runs (73 atoms): 123 to 1,045 s each on 16 vCPUs (AMD EPYC, AMD EPYC 9755, Intel Xeon, Intel Xeon 6975P-C).", "search for sites and paths on the learned potential PET-MAD-S v1.6.0, corrected to the DFT points so far (73 atoms): 1,692 s on 8 vCPUs (AMD EPYC).", "search for sites and paths on the learned potential PET-MAD-S v1.6.0, corrected to the DFT points so far, 7 runs (73 atoms): 572 to 1,159 s each on 16 vCPUs (AMD EPYC, Intel Xeon).", "r²SCAN+rVV10 points that settle a minimum, and its search for lower states, in the DFT code, 4 runs (73 atoms): 321 to 1,650 s each on 16 vCPUs (AMD EPYC, Intel Xeon).", "r²SCAN+rVV10 points that settle a saddle, and its search for lower states, in the DFT code, 14 runs (73 atoms): 367 to 2,986 s each on 16 vCPUs (AMD EPYC, Intel Xeon).", "r²SCAN+rVV10 single point of a clean slab, with the search for lower states, in the DFT code (72 atoms): 189 s on 16 vCPUs (AMD EPYC).", "r²SCAN+rVV10 states of a free atom in the DFT code (1 atoms): 323 s on 8 vCPUs (AMD EPYC).", "r²SCAN+rVV10 single point of a clean slab, for its band edges, in the DFT code (72 atoms): 8 s on one H100.", "r²SCAN+rVV10 single points for the adatom's vibrations in the DFT code, 3 runs (73 atoms): 249 to 514 s each on 16 vCPUs (Intel Xeon).", "rev-vdW-DF2 relaxation of a clean slab, 2 runs (72 atoms): 37 to 147 s each on 16 vCPUs (AMD EPYC).", "rev-vdW-DF2 single point of a clean slab, with the search for lower states, in the DFT code (72 atoms): 95 s on 16 vCPUs (AMD EPYC).", "rev-vdW-DF2 states of a free atom in the DFT code (1 atoms): 52 s on 8 vCPUs (AMD EPYC).", "rev-vdW-DF2 points that settle a minimum, and its search for lower states, in the DFT code, 2 runs (73 atoms): 398 to 565 s each on 16 vCPUs (Intel Xeon).", "rev-vdW-DF2 points that settle a saddle, and its search for lower states, in the DFT code, 6 runs (73 atoms): 351 to 997 s each on 16 vCPUs (Intel Xeon).", "PBEsol relaxation of a clean slab, 2 runs (72 atoms): 24 to 127 s each on 16 vCPUs (AMD EPYC).", "PBEsol single point of a clean slab, with the search for lower states, in the DFT code (72 atoms): 81 s on 16 vCPUs (AMD EPYC).", "PBEsol states of a free atom in the DFT code (1 atoms): 22 s on 8 vCPUs (AMD EPYC).", "PBEsol points that settle a minimum, and its search for lower states, in the DFT code, 2 runs (73 atoms): 488 to 640 s each on 16 vCPUs (Intel Xeon).", "PBEsol points that settle a saddle, and its search for lower states, in the DFT code, 6 runs (73 atoms): 304 to 1,797 s each on 16 vCPUs (AMD EPYC, Intel Xeon).", "HSE06+D3(BJ) single point of a clean slab, with the search for lower states, in the DFT code (72 atoms): 41 s on one H200.", "HSE06+D3(BJ) states of a free atom in the DFT code (1 atoms): 70 s on 8 vCPUs (AMD EPYC).", "HSE06+D3(BJ) single point of a clean slab, for its band edges, in the DFT code (72 atoms): 12 s on one H200.", "HSE06+D3(BJ) single points, with the search for lower states, in the DFT code (73 atoms): 99 s on one H100."]}